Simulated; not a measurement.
{"formula": "Sr3SiO5", "space_group": "P4/ncc", "property": "core-level shift in X-ray photoemission", "of": {"line": "O 1s", "reference": "IrO₂, in space group 136"}, "method": {"name": "r²SCAN without spin–orbit coupling, with a core electron taken out of one atom in a supercell of 72 atoms, and the valence electrons relaxed (ΔSCF). Our own script subtracts the reference crystal's result", "program": "VASP 6.6.1, with our DFT code and pydefect 0.10.1 for a charged supercell's images", "known_error": "In our tests on 16 lines of oxides with a gap, 11 shifts were 0.4 to 1.5 eV above the measured ones, by 1.1 on average, and the others, which were Ti's and those of the narrow-gap Bi₂O₂Se, were up to 0.8 below them."}, "notes": ["The hole leaves the supercell charged. The screening part includes a correction of +0.63 eV for its periodic images, with the electrons' permittivity of 3.2 that our DFT code gives in r²SCAN.", "Counted from the valence band's top, as the known error's measurements of such crystals are too, a shift tells as much of that top as of the atom's charge. Counted from the Fermi level, as most spectra are, the line would lie higher by up to that top's real distance from the conduction band. The top is r²SCAN's, whose error differs between kinds of state, so a small shift between two crystals with unlike tops may be the functional's.", "The sites of O are numbered as the structure lists them, and a value without a site is the mean over its atoms.", "A positive shift is a higher binding energy than the reference's. The initial-state part is from the level's depth in the ground state, and the screening part is positive where the hole is screened less well than in the reference. Satellites, vibrations and surfaces are left out.", "The level's depth is from the crystal's own cell, and the screening part from two runs of the supercell with the same settings, with the hole and without. There the hole's atom is a species of its own, and the others may have softer PAW files.", "The reference was calculated at its measured structure.", "The remaining notes are on the crystal's structure and ground state.", "The gap in r²SCAN is typically 20 to 30% too narrow, by our tests."], "caution": "The crystal's structure or ground state is in some doubt; see the notes after the results.", "structure": {"origin_choice": 2, "cell": {"a": 6.956, "c": 10.788}, "sites": [["Sr", "4c", 0.25, 0.25, 0.0088], ["Sr", "8f", 0.0614, 0.9386, 0.25], ["Si", "4b", 0.75, 0.25, 0], ["O", "4c", 0.25, 0.25, 0.2798], ["O", "16g", 0.0911, 0.6521, 0.4079]], "relaxed_in": "r²SCAN", "starting_structure": "a measured one from the Crystallography Open Database"}, "values": {"binding_energy_from_the_valence_band_top_eV": 528.81, "binding_energy_shift_eV": -1.19, "initial_state_part_eV": -3.38, "screening_part_eV": 2.19, "binding_energy_from_the_valence_band_top_by_site_eV": {"O1": 527.07, "O2": 529.24}, "binding_energy_shift_by_site_eV": {"O1": -2.93, "O2": -0.76}, "initial_state_part_by_site_eV": {"O1": -4.6, "O2": -3.08}, "screening_part_by_site_eV": {"O1": 1.67, "O2": 2.32}, "counted_from": "the valence band's top", "reference_counted_from": "the Fermi level"}, "ground_state": {"method": "r²SCAN", "program": "our DFT code", "energy_above_hull_meV_per_atom": 6, "magnetic_order": "none"}, "notes_on_the_results": {"notes": ["The remaining notes are on the crystal's structure and ground state.", "Learned potentials relaxed some other structures of this formula and put them higher, and DFT didn't calculate them, so one may still be lower."]}, "run_times": {"this_property": ["Our DFT code, r²SCAN DFPT permittivity and Born charges with their ground state (36 atoms, 36 k-points): 4.0 min on 16 vCPUs (Intel Xeon).", "pydefect, image-charge correction: 2 s on 4 vCPUs (Intel Xeon).", "Its runs, timed or not, include those on its reference."]}}